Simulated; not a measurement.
{"formula": "Sc2Zr3", "space_group": "R-3m", "property": "magnetic moments under pressure", "method": {"name": "r²SCAN, from cells of slightly less and more volume with the shape and atoms relaxed, at 0 K", "program": "dft", "known_error": "In our tests of r²SCAN on three strongly magnetic metals, the net moment's fall with pressure was within 12% of the measured one in two of them, but three times too small in YFe₂, and in 29 crystals whose d ln m/d ln V was 1 or more, another meta-GGA found no magnetic order in half, and typically differed by a factor of two in the rest."}, "notes": ["The remaining notes are on the crystal's structure and ground state.", "Another structure of this formula, one from our own calculations in space group P-1, lies 76 meV per atom below the crystal."], "caution": "The crystal's structure or ground state is in some doubt; see the notes after the results.", "structure": {"cell": {"a": 3.218, "c": 39.778}, "sites": [["Sc", "6c", 0, 0, 0.4], ["Zr", "3a", 0, 0, 0], ["Zr", "6c", 0, 0, 0.1987]], "relaxed_in": "r²SCAN", "starting_structure": "a calculated one from the Alexandria database"}, "values": {"log_moment_slope_with_log_volume": 1.88, "hydrostatic_bulk_modulus_GPa": 71.1}, "ground_state": {"method": "r²SCAN", "program": "dft", "energy_above_hull_meV_per_atom": 90, "magnetic_order": "antiferromagnetic"}, "notes_on_the_results": {"notes": ["With 2% less and more volume (steps of 0.02 in ln V), and the shape and atoms relaxed, in the same magnetic order, the pressure changes by +1.47 and −1.38 GPa, which is a bulk modulus of 71.1 GPa. Each 1% of volume changes a by 0.33% and c by 0.33%.", "The integral of the spin density's size, which is 0.23 μB per atom, changes by −3.64% when squeezed and by +3.87% when stretched, so d ln m/d ln V is 1.88.", "The remaining notes are on the crystal's structure and ground state.", "DFT often gives a metal weak moments that the real one lacks, so this one's may not be real."]}, "run_times": {"this_property": ["r²SCAN relaxation in a fixed cell, 5 runs (5 atoms, 675 k-points, spin-polarised): from 11 s (1 step) to 45 s (3 steps) on 16 vCPUs, summing to 2.0 min."]}}